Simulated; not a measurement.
{"material": "Au(001) on ZrN(001) (rock salt structure)", "family": "metal films on conducting carbides and nitrides", "design": {"metal": "Au(001)", "substrate": "ZrN(001)"}, "interface": "Au(001) on ZrN(001) (rock salt structure)", "metal_structure": "fcc", "model": "A clean film on a clean face, at 0 K. It is strained to a common cell with at least six of its atoms to a layer, and never to a smaller one or a multiple of that, even where the two lattices match, so it usually meets the face at many different sites. The work of adhesion is the work to part them, or twice the metal's surface energy if that is less. The contact angle follows from it by the Young–Dupré equation.", "method": "r²SCAN+rVV10 with PAW at 450 eV, in the DFT code. The learned potential PET-MAD searched for the face's reconstruction and the film's placing, and DFT relaxed the lowest that it found, with the ceramic's lower half held and the film's outer layers rigid. There is no dipole correction. Each material's crystal and surface energy, and an insulator's band edges, were calculated once beforehand, and aren't among this design's timed runs.", "check_against_measurements": {"summary": "The work of adhesion was compared with published wetting, mostly read at second hand (Samsonov 1980, Xiao 1996, Nicholas 1998, Frage 2002, and others). Nearly all is of liquid drops, whose works were divided by 0.78, the median ratio of the liquids' measured tensions to the calculated surface energies. Only six pairs on these crystals were scored, too few for a verdict. Changes between Ag, Cu, Co and Ni on TiN were 0.89 J/m² off, against 1.68 for predicting none. The one change of substrate was 2.7 J/m² off, against a single doubtful angle for Co on ZrN, so the least change is supported only for a change of metal. On TiN and TiC, Ag, Cu, Co and Sn came out 0.5 to 1.2 J/m² too high. Pairs that reacted in the laboratory or were disputed were left out, though some are allowed here, such as Co on TiC. The angle was not scored, and the height is unchecked. Those six are all on the rock salt structure. Two that were found later, Cu on Mo₂C and Ag on Ti₂SnC, were missed by 0.1 and 0.2 J/m². The second was calculated to wet fully, so its value is just twice silver's surface energy. The other structures are unchecked, as are films of Sb, Bi and compounds.", "properties": {"work of adhesion": {"bar": "missed, with an error in a change of 1.30 J/m² where at most 0.45 was allowed, on 4 independent changes where 8 were needed", "least_change_taken_as_resolved": "1.5 J/m²"}}}, "work_of_adhesion_J_per_m2": 2.44, "work_to_part_J_per_m2": 2.44, "work_to_part_before_sides_relax_J_per_m2": 3.33, "work_to_part_by_PET_MAD_J_per_m2": 1.62, "given_back_as_sides_relax_J_per_m2": {"film": 0.05, "ceramic": 0.84}, "contact_angle_degrees": 41, "metal_surface_energy_J_per_m2": 1.39, "ceramic_surface_energy_mean_of_both_faces_J_per_m2": 1.92, "first_layer_above_highest_ceramic_atom_angstrom": 2.39, "first_layer_to_nearest_ceramic_atom": {"Au–Zr": {"least_angstrom": 2.78, "mean_angstrom": 2.91, "film_atoms": 13, "film_atoms_near_the_least": 12, "near_means_within_angstrom": 0.35}, "Au–N": {"least_angstrom": 2.83, "mean_angstrom": 3.14, "film_atoms": 13, "film_atoms_near_the_least": 7, "near_means_within_angstrom": 0.35}}, "in_the_top_angstrom_of_a_cell_of_the_bare_face": "1 N and 1 Zr", "area_angstrom2": 104.8, "film_principal_strains": [-0.0209, -0.0209], "angle_as_laid_between_film_shortest_in_plane_bond_and_face_shortest_repeat_degrees": 37.9, "k_mesh": [3, 3, 1], "structure_relaxed_by_PET_MAD": {"cell_angstrom": [[3.237, 9.71, 0.0], [-9.71, 3.237, 0.0], [0.0, 0.0, 27.149]], "elements": ["Zr", "Zr", "Zr", "Zr", "Zr", "Zr", "Zr", "Zr", "Zr", "Zr", "N", "N", "N", "N", "N", "N", "N", "N", "N", "N", "Zr", "Zr", "Zr", "Zr", "Zr", "Zr", "Zr", "Zr", "Zr", "Zr", "N", "N", "N", "N", "N", "N", "N", "N", "N", "N", "Zr", "Zr", "Zr", "Zr", "Zr", "Zr", "Zr", "Zr", "Zr", "Zr", "N", "N", "N", "N", "N", "N", "N", "N", "N", "N", "Zr", "Zr", "Zr", "Zr", "Zr", "Zr", "Zr", "Zr", "Zr", "Zr", "N", "N", "N", "N", "N", "N", "N", "N", "N", "N", "Au", "Au", "Au", "Au", "Au", "Au", "Au", "Au", "Au", "Au", "Au", "Au", "Au", "Au", "Au", "Au", "Au", "Au", "Au", "Au", "Au", "Au", "Au", "Au", "Au", "Au", "Au", "Au", "Au", "Au", "Au", "Au", "Au", "Au", "Au", "Au", "Au", "Au", "Au", "Au", "Au", "Au", "Au", "Au", "Au", "Au", "Au", "Au", "Au", "Au", "Au", "Au"], "positions_angstrom": [[-4.855, 4.854, 5.649], [-4.855, 8.091, 5.649], [-4.855, 11.328, 5.649], [-1.618, 4.854, 5.649], [-1.618, 8.091, 5.649], [-1.618, 11.328, 5.649], [-8.092, 4.854, 5.649], [1.618, 4.854, 5.649], [1.618, 8.091, 5.649], [-1.618, 1.618, 5.649], [-6.473, 6.472, 5.5], [-6.473, 9.709, 5.5], [-6.473, 12.946, 5.5], [-3.236, 6.472, 5.5], [-3.236, 9.709, 5.5], [-6.473, 3.236, 5.5], [0.0, 3.236, 5.5], [0.0, 6.472, 5.5], [0.0, 9.709, 5.5], [-3.236, 3.236, 5.5], [-6.473, 3.236, 7.828], [-6.473, 6.473, 7.828], [-6.473, 9.71, 7.828], [-3.236, 3.236, 7.828], [-3.236, 6.473, 7.828], [-3.236, 9.71, 7.828], [0.0, 0.0, 7.828], [0.0, 3.236, 7.828], [0.0, 6.473, 7.828], [-0.0, 9.71, 7.828], [-4.855, 4.855, 7.828], [-4.855, 8.091, 7.828], [-4.855, 11.328, 7.828], [-1.618, 4.855, 7.828], [-1.618, 8.091, 7.828], [-4.855, 1.618, 7.828], [-8.091, 4.855, 7.828], [1.618, 4.855, 7.828], [1.618, 8.091, 7.828], [-1.618, 1.618, 7.828], [-4.855, 4.852, 10.12], [-4.862, 8.086, 10.095], [-4.864, 11.34, 10.103], [-1.606, 4.84, 10.132], [-1.609, 8.088, 10.099], [-4.846, 1.628, 10.107], [-8.105, 4.865, 10.14], [1.606, 4.842, 10.13], [1.619, 8.097, 10.122], [-1.606, 1.63, 10.143], [-6.472, 6.472, 10.244], [-6.473, 9.707, 10.229], [0.001, 0.004, 10.253], [-3.228, 6.471, 10.229], [-3.234, 9.712, 10.211], [-6.475, 3.24, 10.237], [0.004, 3.236, 10.262], [0.005, 6.472, 10.242], [0.006, 9.716, 10.239], [-3.23, 3.238, 10.251], [-6.491, 3.225, 12.534], [-6.455, 6.458, 12.558], [-6.463, 9.687, 12.512], [-3.232, 3.252, 12.582], [-3.208, 6.487, 12.506], [-3.244, 9.708, 12.462], [-0.015, -0.009, 12.597], [0.014, 3.236, 12.717], [0.016, 6.481, 12.55], [-0.015, 9.735, 12.537], [-4.847, 4.858, 12.316], [-4.831, 8.087, 12.32], [-4.861, 11.304, 12.318], [-1.608, 4.876, 12.325], [-1.617, 8.113, 12.321], [-4.877, 1.623, 12.319], [-8.084, 4.84, 12.325], [-8.067, 8.09, 12.323], [1.615, 8.087, 12.316], [-1.63, 1.622, 12.328], [-6.106, 18.239, 15.201], [-8.798, 12.528, 15.234], [-11.057, 10.748, 15.15], [-8.319, 16.496, 15.194], [-10.521, 14.764, 15.164], [-12.791, 13.033, 15.283], [-15.091, 11.288, 15.136], [-10.085, 18.737, 15.248], [-12.304, 17.014, 15.232], [-14.539, 15.314, 15.148], [-7.081, 10.308, 15.244], [-14.081, 19.267, 15.212], [-6.572, 14.292, 15.201], [-7.325, 8.308, 17.434], [-6.816, 12.286, 17.429], [-9.074, 10.539, 17.426], [-6.332, 16.27, 17.427], [-8.567, 14.522, 17.449], [-10.806, 12.773, 17.418], [-13.058, 11.038, 17.408], [-8.079, 18.509, 17.439], [-10.313, 16.759, 17.431], [-12.546, 15.022, 17.422], [-14.789, 13.284, 17.414], [-12.062, 19.017, 17.424], [-14.293, 17.266, 17.444], [-6.075, 18.263, 19.599], [-8.813, 12.537, 19.599], [-11.054, 10.794, 19.599], [-8.316, 16.52, 19.599], [-10.556, 14.778, 19.599], [-12.797, 13.035, 19.599], [-15.038, 11.292, 19.599], [-10.058, 18.761, 19.599], [-12.299, 17.018, 19.599], [-14.54, 15.275, 19.599], [-7.071, 10.296, 19.599], [-14.042, 19.259, 19.599], [-6.573, 14.28, 19.599], [-7.32, 8.304, 21.649], [-6.822, 12.288, 21.649], [-9.062, 10.545, 21.649], [-6.324, 16.271, 21.649], [-8.564, 14.528, 21.649], [-10.805, 12.786, 21.649], [-13.046, 11.043, 21.649], [-8.066, 18.512, 21.649], [-10.307, 16.769, 21.649], [-12.548, 15.026, 21.649], [-14.788, 13.284, 21.649], [-12.05, 19.01, 21.649], [-14.291, 17.267, 21.649]]}, "structure_relaxed_by_DFT": {"cell_angstrom": [[3.237, 9.71, 0.0], [-9.71, 3.237, 0.0], [0.0, 0.0, 27.149]], "elements": ["Zr", "Zr", "Zr", "Zr", "Zr", "Zr", "Zr", "Zr", "Zr", "Zr", "N", "N", "N", "N", "N", "N", "N", "N", "N", "N", "Zr", "Zr", "Zr", "Zr", "Zr", "Zr", "Zr", "Zr", "Zr", "Zr", "N", "N", "N", "N", "N", "N", "N", "N", "N", "N", "Zr", "Zr", "Zr", "Zr", "Zr", "Zr", "Zr", "Zr", "Zr", "Zr", "N", "N", "N", "N", "N", "N", "N", "N", "N", "N", "Zr", "Zr", "Zr", "Zr", "Zr", "Zr", "Zr", "Zr", "Zr", "Zr", "N", "N", "N", "N", "N", "N", "N", "N", "N", "N", "Au", "Au", "Au", "Au", "Au", "Au", "Au", "Au", "Au", "Au", "Au", "Au", "Au", "Au", "Au", "Au", "Au", "Au", "Au", "Au", "Au", "Au", "Au", "Au", "Au", "Au", "Au", "Au", "Au", "Au", "Au", "Au", "Au", "Au", "Au", "Au", "Au", "Au", "Au", "Au", "Au", "Au", "Au", "Au", "Au", "Au", "Au", "Au", "Au", "Au", "Au", "Au"], "positions_angstrom": [[-4.855, 4.854, 5.649], [-4.855, 8.091, 5.649], [-4.855, 11.328, 5.649], [-1.618, 4.854, 5.649], [-1.618, 8.091, 5.649], [-1.618, 11.328, 5.649], [-8.092, 4.854, 5.649], [1.618, 4.854, 5.649], [1.618, 8.091, 5.649], [-1.618, 1.618, 5.649], [-6.473, 6.472, 5.5], [-6.473, 9.709, 5.5], [-6.473, 12.946, 5.5], [-3.236, 6.472, 5.5], [-3.236, 9.709, 5.5], [-6.473, 3.236, 5.5], [0.0, 3.236, 5.5], [0.0, 6.472, 5.5], [0.0, 9.709, 5.5], [-3.236, 3.236, 5.5], [-6.473, 3.236, 7.828], [-6.473, 6.473, 7.828], [-6.473, 9.71, 7.828], [-3.236, 3.236, 7.828], [-3.236, 6.473, 7.828], [-3.236, 9.71, 7.828], [0.0, 0.0, 7.828], [0.0, 3.236, 7.828], [0.0, 6.473, 7.828], [0.0, 9.71, 7.828], [-4.855, 4.855, 7.828], [-4.855, 8.091, 7.828], [-4.855, 11.328, 7.828], [-1.618, 4.855, 7.828], [-1.618, 8.091, 7.828], [-4.855, 1.618, 7.828], [-8.091, 4.855, 7.828], [1.618, 4.855, 7.828], [1.618, 8.091, 7.828], [-1.618, 1.618, 7.828], [-4.852, 4.852, 10.107], [-4.86, 8.083, 10.082], [-4.866, 11.34, 10.092], [-1.602, 4.841, 10.126], [-1.606, 8.09, 10.086], [-4.846, 1.631, 10.095], [-8.108, 4.863, 10.132], [1.608, 4.838, 10.122], [1.62, 8.098, 10.109], [-1.605, 1.633, 10.138], [-6.472, 6.467, 10.231], [-6.476, 9.705, 10.215], [-0.006, 0.003, 10.242], [-3.228, 6.472, 10.214], [-3.236, 9.713, 10.19], [-6.479, 3.24, 10.223], [0.003, 3.236, 10.245], [0.007, 6.473, 10.229], [0.003, 9.72, 10.226], [-3.232, 3.243, 10.239], [-6.5, 3.222, 12.526], [-6.448, 6.452, 12.55], [-6.461, 9.681, 12.503], [-3.236, 3.263, 12.579], [-3.203, 6.494, 12.501], [-3.244, 9.714, 12.45], [-0.026, -0.014, 12.598], [0.018, 3.24, 12.743], [0.019, 6.487, 12.541], [-0.024, 9.744, 12.534], [-4.845, 4.862, 12.281], [-4.825, 8.088, 12.287], [-4.865, 11.294, 12.281], [-1.605, 4.89, 12.274], [-1.62, 8.123, 12.286], [-4.889, 1.625, 12.282], [-8.086, 4.831, 12.274], [-8.057, 8.088, 12.274], [1.613, 8.087, 12.279], [-1.641, 1.626, 12.274], [-6.105, 18.241, 15.12], [-8.81, 12.528, 15.162], [-11.053, 10.757, 15.068], [-8.325, 16.497, 15.114], [-10.532, 14.763, 15.079], [-12.81, 13.024, 15.221], [-15.091, 11.278, 15.057], [-10.074, 18.751, 15.186], [-12.309, 17.006, 15.159], [-14.545, 15.309, 15.062], [-7.073, 10.295, 15.18], [-14.078, 19.258, 15.133], [-6.579, 14.284, 15.125], [-7.331, 8.299, 17.341], [-6.821, 12.289, 17.318], [-9.075, 10.535, 17.32], [-6.334, 16.266, 17.32], [-8.568, 14.525, 17.357], [-10.805, 12.772, 17.318], [-13.06, 11.033, 17.322], [-8.072, 18.501, 17.347], [-10.312, 16.757, 17.319], [-12.546, 15.024, 17.324], [-14.796, 13.286, 17.327], [-12.068, 19.01, 17.317], [-14.3, 17.263, 17.351], [-6.078, 18.261, 19.449], [-8.817, 12.535, 19.449], [-11.057, 10.792, 19.449], [-8.319, 16.519, 19.449], [-10.56, 14.776, 19.449], [-12.8, 13.033, 19.449], [-15.041, 11.29, 19.449], [-10.062, 18.759, 19.449], [-12.302, 17.017, 19.449], [-14.543, 15.274, 19.449], [-7.074, 10.295, 19.449], [-14.045, 19.257, 19.449], [-6.576, 14.278, 19.449], [-7.323, 8.303, 21.499], [-6.825, 12.286, 21.499], [-9.066, 10.544, 21.499], [-6.327, 16.27, 21.499], [-8.568, 14.527, 21.499], [-10.808, 12.784, 21.499], [-13.049, 11.042, 21.499], [-8.07, 18.51, 21.499], [-10.31, 16.768, 21.499], [-12.551, 15.025, 21.499], [-14.792, 13.282, 21.499], [-12.053, 19.008, 21.499], [-14.294, 17.266, 21.499]]}, "notes_on_the_results": {"warnings": ["The ceramic's top, from which the height is taken, is at its highest Zr, and 0.29 Å above the bare face's. Of the atoms in its outer 1 Å, 10 of 10 Zr have risen by 0.15 to 0.44 Å and 10 of 10 N have sunk by 0.16 to 0.18 Å."]}, "run_times": ["search of a film's placings with PET-MAD (132 atoms): 42 s on 16 vCPUs (Intel Xeon).", "r²SCAN+rVV10 relaxation of a slab, 5 runs (52 to 132 atoms): 84 to 738 s each on 16 vCPUs (AMD EPYC, Intel Xeon)."]}